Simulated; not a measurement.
{"formula": "La2Te3", "space_group": "Pnma", "property": "relaxed structure and formation energy", "method": {"name": "r²SCAN+rVV10", "program": "dft", "known_error": "On compounds with a large volume per atom in our tests, it missed measured formation enthalpies by 0.06 eV per atom and volumes by 1.7% on average. Its competing phases and elements may have used one too. Put on one zero, their energies agreed within 0.13 meV per atom in nine of ten, but about one magnetic run in fifty ended in another state."}, "notes": ["A learned potential took the relaxation's first steps, and DFT finished it. No distortion of lower symmetry was looked for, except any that an order of spins or orbitals brings, so the crystal may be unstable against one.", "The values with spin–orbit coupling rest on a further run, with no atom moved. All the others leave it out.", "The hull is built from a list of measured and predicted phases of these elements, in the same method. Most of those were relaxed by a learned potential and then loosely by DFT, which in a few left the potential's cell as it was.", "A label such as La1 counts that element's sites, in the structure's order.", "The formation energy is relative to double hcp La and trigonal Te.", "Its band edges weren't searched for again with spin–orbit coupling, so its gap with that may be too wide. Its two gaps alone don't show whether spin–orbit coupling has inverted the bands.", "With spin–orbit coupling a gap in r²SCAN+rVV10 is usually too narrow, unless the bands are inverted, so it needn't be nearer the real one than the gap without."], "caution": "Some of these results are doubtful; see the notes after them.", "values": {"formation_energy_eV_per_atom": -1.885, "energy_above_hull_meV_per_atom": 0, "cohesive_energy_eV_per_atom": 5.08, "band_gap_eV": 0.37, "gap_is_direct": true, "least_direct_gap_eV": 0.37, "density_g_per_cm3": 6.42, "volume_Å3_per_atom": 34.18, "magnetic_order": "none", "formation_energy_with_spin_orbit_eV_per_atom": -1.879, "band_gap_with_spin_orbit_eV": 0.22, "least_direct_gap_with_spin_orbit_eV": 0.22, "dimensions_of_bonding": 3, "is_polar": false, "nearest_neighbours_Å": {"La–Te": 3.22}, "neighbours": {"La1": "7 Te at 3.22 to 3.29 Å", "La2": "8 Te (7 at 3.30 to 3.34 and 1 at 3.77 Å)", "Te1": "5 La (2 at 3.22, 1 at 3.25 and 2 at 3.31 Å)", "Te2": "5 La (4 at 3.25 to 3.34 and 1 at 3.77 Å)", "Te3": "5 La (2 at 3.24, 2 at 3.30 and 1 at 3.34 Å)"}, "lowest_mixture_of_other_formulas": [{"formula": "La3Te4", "space_group": "I-43d", "share_of_atoms": 0.622, "formation_energy_eV_per_atom": -1.871, "structure_is_from": "the Materials Project"}, {"formula": "La6Te11", "space_group": "C222", "share_of_atoms": 0.378, "formation_energy_eV_per_atom": -1.717, "structure_is_from": "our own calculations"}], "energy_above_that_mixture_meV_per_atom": -72}, "measured": ["Measured on La2Te3 (I-43d): band gap 1.4 eV.", "Measured on La2Te3 (I-43d): cohesive energy 4.76 eV per atom (heats of formation).", "Measured on La2Te3 (Th3P4-defect structure, I-43d): density 6.6 g/cm³.", "Measured on La2Te3 (I-43d): formation enthalpy -724 kJ/mol (298 K)."], "structure": {"cell": {"a": 12.474, "b": 4.524, "c": 12.114}, "sites": [["La", "4c", 0.0126, 0.25, 0.1867], ["La", "4c", 0.1942, 0.25, 0.5023], ["Te", "4c", 0.1211, 0.25, 0.9431], ["Te", "4c", 0.2724, 0.25, 0.2017], ["Te", "4c", 0.4543, 0.25, 0.8753]], "relaxed_in": "r²SCAN+rVV10", "before_relaxation": {"source": "a calculated one from the Alexandria database", "space_group": "Pnma", "cell": {"a": 12.516, "b": 4.543, "c": 12.132}, "sites": [["La", "4c", 0.012, 0.25, 0.1867], ["La", "4c", 0.194, 0.25, 0.5018], ["Te", "4c", 0.1217, 0.25, 0.9428], ["Te", "4c", 0.2717, 0.25, 0.2015], ["Te", "4c", 0.4546, 0.25, 0.8754]]}}, "notes_on_the_results": {"notes": ["With a gap as narrow as this crystal's, r²SCAN+rVV10 can put the wrong valley lowest, as it does in Ge.", "Through its 7 Te, La1 shares faces with 2 La, edges with 8 La, and corners with 6 La. Through its 8 Te, La2 shares faces with 4 La, edges with 6 La, and corners with 8 La.", "Learned potentials relaxed some other structures of this formula and put them higher, and DFT didn't calculate them, so one may still be lower. The nearest are in space groups I-42d and Fddd, and are estimated to lie about 15 and 100 meV per atom higher.", "The relaxed crystal is itself among the listed phases, one built by analogy with a form of Ce₂Te₃.", "No moments survive from a start with parallel spins.", "The band gap is direct, at Γ.", "In r²SCAN+rVV10, a gap as narrow as this crystal's is often half the real one, or less."]}, "run_times": {"relaxation_and_ground_state": ["The learned potential PET-MAD, first guess at the structure, which DFT may not use (20 atoms): 18 s on 4 vCPUs (AMD EPYC).", "r²SCAN+rVV10 single point, 3 runs (20 atoms): from 12 s (20 k-points, light settings) to 56 s (12 k-points, spin-polarised) on 4 vCPUs (AMD EPYC), summing to 96 s.", "r²SCAN+rVV10 single point, 3 runs (20 atoms): from 15 s (72 k-points) to 18 s (64 k-points) on 16 vCPUs (AMD EPYC), summing to 50 s.", "r²SCAN+rVV10 relaxation (20 atoms, 32 k-points, 5 steps): 20 s on 16 vCPUs (AMD EPYC).", "r²SCAN+rVV10 single point with band energies, 2 runs (20 atoms, 32 k-points): 16 s (bands at 4 k-points) and 41 s (bands at 70 k-points) on 16 vCPUs (AMD EPYC).", "r²SCAN+rVV10+SOC single point with band energies (20 atoms, 20 k-points, bands at 11 k-points): 47 s on 16 vCPUs (AMD EPYC).", "Together these used 54 vCPU-minutes."]}}